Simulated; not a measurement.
{"formula": "ScPt3", "space_group": "Pm-3m", "property": "relaxed structure and ground state", "method": {"name": "r²SCAN", "program": "dft", "spin_orbit_shift_from": {"band gap": "r²SCAN+SOC", "formation energy": "r²SCAN+SOC"}, "in_general": "The crystal is relaxed with density functional theory in a plane-wave PAW code, using r²SCAN, a meta-GGA functional, with spin. DFT starts from a learned potential's guess (PET-MAD or PET-OMat) where that lies near the starting structure, and from the starting structure too where the guess goes far. A few collinear magnetic orders are tried wherever a moment survives, and the relaxation keeps the starting symmetry unless such an order lowers it. All this is at 0 K, for perfectly ordered crystals, without zero-point energy, spin–orbit coupling, a Hubbard U or long-range dispersion forces."}, "values": {"volume_Å3_per_atom": 15.74, "density_g_per_cm3": 16.63, "formation_energy_eV_per_atom": -1.119, "cohesive_energy_eV_per_atom": 6.39, "band_gap_eV": 0.0, "formation_energy_with_spin_orbit_eV_per_atom": -1.087, "band_gap_with_spin_orbit_eV": 0.0, "magnetic_order": "none"}, "structure": {"cell": {"a": 3.978}, "sites": [["Sc", "1a", 0, 0, 0], ["Pt", "3c", 0, 0.5, 0.5]], "relaxed_in": "r²SCAN", "starting_structure": "a measured one from the Crystallography Open Database", "before_relaxation": {"space_group": "Pm-3m", "cell": {"a": 3.954}, "sites": [["Sc", "1a", 0, 0, 0], ["Pt", "3c", 0, 0.5, 0.5]]}}, "measured": ["Measured at an unlisted temperature: a = 3.954 Å (Bronger, Journal of the Less-Common Metals 12, 63, 1967; COD 1523300). The relaxed volume is 1.8% larger."], "notes_on_the_results": {"notes": ["Relaxed ScPt₃: space group Pm-3m, 4 atoms in the primitive cell, 15.74 Å³ per atom, 16.63 g/cm³", "Neighbours: Sc has 12 Pt at 2.81 Å [cuboctahedron]. Pt has 4 Sc at 2.81 Å and 8 Pt at 2.81 Å [cuboctahedron]. The shortest Sc–Sc distance is 3.98 Å.", "Formation energy: −1.119 eV per atom, from hcp Sc (space group P6_3/mmc, ferromagnetic in r²SCAN, unlike the real metal; the moments lower it by about 40 meV per atom) and fcc Pt (space group Fm-3m).", "Cohesive energy: 6.39 eV per atom, from free atoms. The elements' own are Sc 4.03, Pt 5.68. The calculated values leave out spin–orbit coupling.", "Magnetism: no moments. No lower state came from starting with parallel spins.", "Band gap (r²SCAN): none, so it is a metal. The density of states at the Fermi level, averaged over about 0.1 eV, is 0.73 per eV per atom.", "In r²SCAN it is a metal with spin–orbit coupling and without it. The coupling hardly changes the density of states at the Fermi level.", "In r²SCAN the coupling raises the formation energy by 0.032 eV per atom, to −1.087."]}, "run_times": {"this_calculation": ["r²SCAN single point, 4 runs (4 atoms): from 4 s to 11 s (both of those: 500 k-points, spin-polarised, light settings) on 4 vCPUs, summing to 29 s.", "r²SCAN relaxation, 2 runs (4 atoms, 5 steps): 16 s (686 k-points) and 29 s (3,456 k-points) on 4 vCPUs (Intel Xeon).", "r²SCAN single point with band energies (4 atoms, 686 k-points, bands at 140 k-points): 5 s on 4 vCPUs (AMD EPYC).", "r²SCAN single point with density of states (4 atoms, 2,000 k-points): 5 s on 4 vCPUs (AMD EPYC).", "r²SCAN+SOC single point with density of states (4 atoms, 2,000 k-points): 5 s on 16 vCPUs (AMD EPYC).", "Together these used 6.9 vCPU-minutes."]}}